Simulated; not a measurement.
{"formula": "Y2RuPtAl4", "space_group": "Amm2", "property": "relaxed structure and formation energy", "method": {"name": "r²SCAN", "program": "dft", "known_error": "On alloys and other crystals with few anions or none in our tests, it missed measured formation enthalpies by 0.05 eV per atom and volumes by 1.5% on average. Its competing phases and elements may have used any of our builds. Put on one zero, their energies agreed within 0.13 meV per atom in nine of ten, but about one magnetic run in fifty ended in another state."}, "notes": ["A learned potential took the relaxation's first steps, and DFT finished it. No distortion of lower symmetry was looked for, except any that an order of spins or orbitals brings, so the crystal may be unstable against one.", "The values with spin–orbit coupling rest on a further run, with no atom moved. All the others leave it out.", "The hull is built from a list of measured and predicted phases of these elements, in the same method. Most of those were relaxed by a learned potential and then loosely by DFT, which in a few left the potential's cell as it was.", "In our tests the cohesive energies of 22 transition metals missed by 0.4 eV per atom on average, and a compound carries its elements' errors in proportion.", "The states at the Fermi level are averaged over about 0.1 eV.", "A label such as Y1 counts that element's sites, in the structure's order.", "The formation energy is relative to hcp Y (ferromagnetic in r²SCAN, unlike the real metal; the moments lower that metal by about 40 meV per Y atom), hcp Ru, fcc Pt and fcc Al.", "Our list of phases has no other structure of this formula, so none was compared."], "structure": {"cell": {"a": 7.139, "b": 4.179, "c": 10.231}, "sites": [["Y", "2a", 0, 0, 0], ["Y", "2b", 0.5, 0, 0.1289], ["Ru", "2a", 0, 0, 0.2754], ["Pt", "2b", 0.5, 0, 0.8474], ["Al", "4c", 0.1926, 0, 0.7194], ["Al", "4c", 0.3041, 0, 0.407]], "relaxed_in": "r²SCAN", "before_relaxation": {"source": "a calculated one from the Open Quantum Materials Database", "space_group": "Amm2", "cell": {"a": 7.147, "b": 4.204, "c": 10.2}, "sites": [["Y", "2a", 0, 0, 0], ["Y", "2b", 0.5, 0, 0.1342], ["Ru", "2a", 0, 0, 0.2781], ["Pt", "2b", 0.5, 0, 0.851], ["Al", "4c", 0.1933, 0, 0.7169], ["Al", "4c", 0.3039, 0, 0.415]]}}, "values": {"formation_energy_eV_per_atom": -0.847, "energy_above_hull_meV_per_atom": 62, "cohesive_energy_eV_per_atom": 5.17, "band_gap_eV": 0.0, "states_at_fermi_level_per_eV_per_atom": 0.54, "unenhanced_sommerfeld_coefficient_mJ_per_K2_per_mol_of_atoms": 1.28, "density_g_per_cm3": 6.33, "volume_Å3_per_atom": 19.08, "magnetic_order": "none", "formation_energy_with_spin_orbit_eV_per_atom": -0.846, "band_gap_with_spin_orbit_eV": 0.0, "states_at_fermi_level_with_spin_orbit_per_eV_per_atom": 0.54, "dimensions_of_bonding": 3, "is_polar": true, "nearest_neighbours_Å": {"Ru–Al": 2.55, "Pt–Al": 2.56, "Y–Ru": 2.82, "Y–Pt": 2.88}, "neighbours": {"Y1": "3 Ru (1 at 2.82 and 2 at 3.11 Å) and 10 Al (4 at 3.16, 2 at 3.18 and 4 at 3.36 Å)", "Y2": "3 Pt (1 at 2.88 and 2 at 3.06 Å) and 10 Al (6 at 3.17 and 4 at 3.39 Å)", "Ru": "6 Al (2 at 2.55 and 4 at 2.57 Å) and 3 Y (1 at 2.82 and 2 at 3.11 Å)", "Pt": "6 Al (2 at 2.56 and 4 at 2.59 Å) and 3 Y (1 at 2.88 and 2 at 3.06 Å)", "Al1": "1 Pt at 2.56 Å, 2 Ru at 2.57 Å, 4 Al (1 at 2.75, 2 at 2.95 and 1 at 3.29 Å) and 5 Y (2 at 3.17, 1 at 3.18 and 2 at 3.36 Å)", "Al2": "1 Ru at 2.55 Å, 2 Pt at 2.59 Å, 4 Al (1 at 2.80, 2 at 2.95 and 1 at 3.29 Å) and 5 Y (2 at 3.16, 1 at 3.17 and 2 at 3.39 Å)"}, "shortest_distances_of_other_pairs_Å": {"Y–Y": 3.81}, "lowest_mixture_of_other_formulas": [{"formula": "Y3Ru4Al12", "space_group": "P6_3/mmc", "share_of_atoms": 0.475, "formation_energy_eV_per_atom": -0.72, "structure_is_by_analogy": true}, {"formula": "YPtAl", "space_group": "Pnma", "share_of_atoms": 0.375, "formation_energy_eV_per_atom": -1.241, "structure_is_from": "the Materials Project"}, {"formula": "Y2RuAl3", "space_group": "P6_3/mmc", "share_of_atoms": 0.15, "formation_energy_eV_per_atom": -0.673, "structure_is_by_analogy": true}], "energy_above_that_mixture_meV_per_atom": 62}, "notes_on_the_results": {"notes": ["No lower state came from starting with parallel spins."]}, "run_times": {"relaxation_and_ground_state": ["The learned potential PET-MAD, first guess at the structure, which DFT may not use (8 atoms): 16 s on 4 vCPUs (AMD EPYC).", "r²SCAN single point, 5 runs (8 atoms): from 13 s (240 k-points, light settings) to 24 s (576 k-points) on 4 vCPUs (AMD EPYC), summing to 95 s.", "r²SCAN relaxation, 2 runs (8 atoms): 12 s (240 k-points, 5 steps) and 14 s (576 k-points, 4 steps) on 16 vCPUs (AMD EPYC).", "r²SCAN single point with band energies (8 atoms, 288 k-points, bands at 244 k-points): 10 s on 16 vCPUs (AMD EPYC).", "r²SCAN single point with density of states (8 atoms, 108 k-points, 864-point k-mesh for the density of states): 21 s on 4 vCPUs (AMD EPYC).", "r²SCAN+SOC single point with density of states (8 atoms, 108 k-points, 864-point k-mesh for the density of states): 27 s on 16 vCPUs (AMD EPYC).", "Together these used 26 vCPU-minutes."]}}